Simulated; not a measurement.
{"kind": "a ferroelectric domain wall in a random alloy", "material": "Al₀.₈₇₀B₀.₁₃₀N", "phase": "wurtzite (P6₃mc), whose non-polar parent has flat hexagonal layers. That phase is assumed, and needn't be the stable one, nor switch in practice", "condition": "on its own relaxed lattice", "wall": "180° wall on (21-30), an IDB* with a kink every 2½ cells, whose step moves those kinks", "method": "Plane-wave PAW DFT at 0 K, with no applied field and no zero-point energy, in the DFT code, whose builds are named with the runs below. The main method is r²SCAN+rVV10, on whose forces the structures were relaxed. The periodic cell has 216 sites and two walls, and is 27 Å long. It holds one random arrangement (number 3), with the guests spread evenly over the planes, and its lattice is the single domain's, relaxed in the host's shape. The wall's energy is the mean of four walls, from two cells in which the domains have changed places, so that the alloy's local preference for either domain cancels. One wall was then put at four places, 1.0 Å apart, which climbing elastic bands join. The learned potential PET-MAD proposed starts and steps. It relaxed 6 shaken copies of each single domain, 11 of each place of the wall and several starting paths for each band, and DFT tried the lowest. A copy of a single domain in which a row had reversed wasn't counted, though in a rich alloy one can be lower. The values in r²SCAN, PBEsol, LDA and HSE06 are single points on the main method's structures, stretched as each one's lattice of the pure host is, which tend to agree better than separate relaxations would. In a rich alloy the pure host's stretch leaves the other methods under stress. The DFT code's energies are on a shifted 2×2×1 k-mesh, at a cutoff of 540 eV (510 in HSE06). Its search for lower electronic states was on for each of those points, which were closed shells, without spin. Each step reverses only two columns, so its barrier goes by the few cations in those, and no mean is given.", "numerical_checks": "One arrangement in a small cell is only a sample. Along one series of AlScN the wall's energy strayed from a smooth trend by up to about 20%. Barriers hold only for the cell that is named, since in AlN eight lone defects' effects on one changed by 100% of their mean size, on average, in a cell of twice the area.", "series": ["The 180° wall on (21-30), an IDB* with a kink every 2½ cells, whose step moves those kinks, in AlN alloyed with B, in arrangement 3, changing the share of its Al that is replaced", "The 180° wall on (21-30), an IDB* with a kink every 2½ cells, whose step moves those kinks, in AlN with about 12% of its Al replaced, in arrangement 3, changing the guests"], "lab_check": "No measured barrier or binding energy was found, nor any directly measured wall energy, so those are unchecked. The main method met five of six marks on walls' structure and gap, which were set beforehand. At GaN's (10-10) wall one domain's Ga layers lie 7.5 pm along c from the other's N layers, against a measured 8 ± 1 (7% less), and the wall expands by 4.7 pm, against 0 ± 4, which is the miss (1.7% of the planes' spacing; Labat et al., doi:10.1021/acsnano.5b03857). That plane is lower than (11-20), as is seen. The gap there is unchanged within 0.4%, where luminescence suggests a fall of 0.55% (arXiv:1607.04036). That met its mark only barely, so small changes of a gap shouldn't be trusted. In GaN with 31% Sc, the steps between facing columns are 2% larger for the metals, and 15% smaller for N, than those imaged in a film that its authors modelled at that share (arXiv:2312.08645).", "wall_energy_mJ_per_m2": {"r²SCAN+rVV10": 297, "r²SCAN": 282, "PBEsol": 293, "LDA": 310, "HSE06": 285}, "agreement": "The methods agree on the sign of the wall's energy, and span 9% of the largest value.", "frame": "The wall lies in the xy plane, with the domain A above it and B below, and a step moves it upwards, so that B grows. From the non-polar parent, A's cations are shifted against its anions towards +x, and B's towards −x, and at a 90° wall both towards +z as well. A row is a line of atoms along x.", "steps": [{"band": 1, "cations_in_the_rows_that_reverse": {"Al": 4}, "barrier_upwards_and_downwards_eV": {"r²SCAN+rVV10": [0.868, 0.731], "r²SCAN": [0.861, 0.734], "PBEsol": [0.831, 0.655], "LDA": [0.865, 0.681], "HSE06": [0.864, 0.711]}}, {"band": 2, "cations_in_the_rows_that_reverse": {"Al": 4}, "barrier_upwards_and_downwards_eV": {"r²SCAN+rVV10": [0.791, 0.814], "r²SCAN": [0.804, 0.813], "PBEsol": [0.698, 0.758], "LDA": [0.717, 0.786], "HSE06": [0.778, 0.811]}}, {"band": 3, "cations_in_the_rows_that_reverse": {"B": 1, "Al": 3}, "barrier_upwards_and_downwards_eV": {"r²SCAN+rVV10": [0.951, 0.911], "r²SCAN": [0.942, 0.961], "PBEsol": [0.986, 0.81], "LDA": [1.042, 0.808], "HSE06": [0.991, 0.953]}}], "in_r²SCAN+rVV10": {"lattice_Å": {"a": 3.041, "c": 4.869}, "shift_between_the_domains_as_a_share_of_the_pure_host's": 0.983, "wall's_area_in_the_cell_Å2": 78.3, "pure_host's_wall_energy_mJ_per_m2": 292, "bonds_and_charges": {"about": "An ion's neighbours are the counter-ions within 1.27 times the mean of its three shortest bonds.", "in_a_single_domain": {"B": {"ions_by_number_of_neighbours": {"3": 1, "4": 13}, "shortest_mean_longest_bond_Å": [1.537, 1.654, 1.768], "least_and_most_Bader_charge": [2.17, 2.22]}, "N": {"least_and_most_Bader_charge": [-2.51, -2.28]}, "Al": {"ions_by_number_of_neighbours": {"4": 94}, "shortest_mean_longest_bond_Å": [1.828, 1.881, 1.996], "least_and_most_Bader_charge": [2.49, 2.51]}}, "within_2.9_Å_of_the_walls": {"B": {"ions_by_number_of_neighbours": {"4": 7}, "shortest_mean_longest_bond_Å": [1.54, 1.652, 1.739], "least_and_most_Bader_charge": [2.19, 2.22]}, "N": {"least_and_most_Bader_charge": [-2.51, -2.29]}, "Al": {"ions_by_number_of_neighbours": {"4": 41}, "shortest_mean_longest_bond_Å": [1.811, 1.876, 2.02], "least_and_most_Bader_charge": [2.49, 2.51]}}}}, "gap_on_the_k-mesh,_which_misses_Γ,_in_a_single_domain_and_with_the_walls_eV": {"r²SCAN+rVV10": [4.73, 4.61], "HSE06": [5.48, 5.36]}, "structure_in_r²SCAN+rVV10": {"about": "The atoms within 2.9 Å of the plane where the domains were joined, in Å.", "cell": [[9.738, 0.0, 0.0], [0.0, 8.045, 0.0], [0.069, 2.916, 26.959]], "atoms": ["B -0.442 2.252 -2.752", "N 2.553 2.155 -2.557", "Al 4.448 2.260 -2.664", "N 7.588 2.221 -2.874", "Al 1.929 3.914 -2.332", "N 0.039 3.806 -2.395", "Al 6.916 3.953 -2.408", "N 5.029 3.990 -2.379", "Al -0.400 7.498 -1.634", "N 2.441 7.680 -1.641", "Al 4.345 7.539 -1.656", "N 7.481 7.460 -1.680", "B 1.901 1.169 -1.462", "N 0.194 1.256 -1.591", "Al 6.946 1.149 -1.442", "N 5.070 1.143 -1.382", "Al -0.415 4.575 -0.704", "N 2.527 4.642 -0.736", "Al 4.446 4.626 -0.741", "N 7.418 4.562 -0.722", "Al 1.955 6.364 -0.353", "N 0.086 6.324 -0.231", "Al 6.877 6.294 -0.388", "N 4.946 6.343 -0.385", "Al 0.235 1.645 0.272", "N 2.115 1.663 0.141", "Al 5.110 1.711 0.369", "N 7.029 1.683 0.361", "Al 2.653 3.385 0.637", "N -0.294 3.365 0.710", "Al 7.550 3.390 0.712", "N 4.566 3.439 0.688", "B 0.323 6.909 1.352", "N 1.953 6.888 1.414", "Al 5.069 6.929 1.370", "N 6.937 6.883 1.362", "Al 2.502 0.573 1.668", "N -0.211 0.300 1.501", "Al 7.688 0.492 1.637", "N 4.409 0.588 1.693", "Al 0.296 4.002 2.320", "N 2.147 3.987 2.351", "Al 5.149 4.039 2.342", "N 7.054 4.024 2.394", "Al 2.663 5.780 2.698", "N -0.207 5.862 2.562", "Al 7.633 5.788 2.640", "N 4.526 5.757 2.687"]}, "run_times": ["r²SCAN+rVV10 relaxation of the unit cell, with starts or steps proposed by the learned potential PET-MAD, and its Berry phases (4 atoms): 26 s on 8 vCPUs (AMD EPYC).", "r²SCAN+rVV10 relaxations and elastic bands of a clean wall in the DFT code, with starts or steps proposed by the learned potential PET-MAD (108 atoms): 710 s on 8 vCPUs (AMD EPYC).", "r²SCAN+rVV10 single points, with a search for lower electronic states (108 atoms): 142 s on 8 vCPUs (AMD EPYC).", "r²SCAN+rVV10 relaxations of the alloy's two single domains, in the DFT code, with starts or steps proposed by the learned potential PET-MAD (216 atoms): 354 s on 16 vCPUs (Intel Xeon).", "r²SCAN+rVV10 relaxations of the alloy with the wall at one place, in the DFT code, with starts or steps proposed by the learned potential PET-MAD, 5 runs (216 atoms): 153 to 331 s each on 16 vCPUs (AMD EPYC, Intel Xeon).", "r²SCAN+rVV10 elastic bands of one step of the wall, in the DFT code, with starts or steps proposed by the learned potential PET-MAD, 3 runs (216 atoms): 1,250 to 2,522 s each on 16 vCPUs (Intel Xeon).", "r²SCAN+rVV10 single points, with a search for lower electronic states (216 atoms): 362 s on 16 vCPUs (AMD EPYC).", "r²SCAN relaxation of the unit cell, with starts or steps proposed by the learned potential PET-MAD, and its Berry phases (4 atoms): 22 s on 8 vCPUs (AMD EPYC).", "r²SCAN single points, with a search for lower electronic states (216 atoms): 456 s on 16 vCPUs (Intel Xeon).", "PBEsol relaxation of the unit cell, with starts or steps proposed by the learned potential PET-MAD, and its Berry phases (4 atoms): 20 s on 8 vCPUs (AMD EPYC).", "PBEsol single points, with a search for lower electronic states (216 atoms): 549 s on 16 vCPUs (Intel Xeon).", "LDA relaxation of the unit cell, with starts or steps proposed by the learned potential PET-MAD, and its Berry phases (4 atoms): 17 s on 8 vCPUs (AMD EPYC).", "LDA single points, with a search for lower electronic states (216 atoms): 205 s on 16 vCPUs (AMD EPYC).", "HSE06 relaxation of the unit cell, with starts or steps proposed by the learned potential PET-MAD (4 atoms): 19 s on 8 vCPUs (AMD EPYC).", "HSE06 single points, with a search for lower electronic states (216 atoms): 5,894 s on 16 vCPUs (Intel Xeon)."]}